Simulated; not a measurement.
{"formula": "Mg3Bi", "space_group": "Pm-3m", "property": "orbital make-up of the electronic states", "method": {"name": "r²SCAN, with Löwdin's projections of the states", "program": "our DFT code", "known_error": "In our tests on 61 crystals, our DFT code and VASP agreed within 0.05 eV on a centre and 1 point on a share nine times in ten, but another choice of orbitals often changes a share by 10 to 60% of itself, and typically moves a centre by 0.1 eV, or by 0.3 for an early metal's d and 0.7 for a metal's p."}, "notes": ["Our DFT code projects the states on free atoms' orbitals, made orthogonal by Löwdin's method, and our own script averages over energy, so counts and shares are approximate.", "A shell's centre is the mean energy of the middle 80% of its filled states, over all its element's atoms, and its marks are the means around their 10% and 90% points. Its count includes its share of the bonds, so a formally empty shell has one too.", "Energies are from the Fermi level, and states are counted down to −17 eV. A shell may have gaps between its marks, so its centre is a mean and needn't be a level. Weight in a distant band can pull a mark far out, and the centre too.", "Densities of states are of both spins, and are converged to about 5%, except beside narrow peaks and in dips. Those at the Fermi level are averaged over about 0.1 eV, so beside a steep edge they take in its tail.", "These states are calculated without spin–orbit coupling, which would split Bi 6p."], "caution": "Some of these results are doubtful; see the notes after them.", "values": {"filled_shells": {"Bi 6s": {"electrons_per_atom": 1.9, "centre_eV": -11.68, "lower_mark_eV": -12.2, "upper_mark_eV": -7.4}, "Bi 6p": {"electrons_per_atom": 4.6, "centre_eV": -3.5, "lower_mark_eV": -5.6, "upper_mark_eV": -1.4}}, "states_at_the_fermi_level_per_eV_per_atom": 0.37, "mean_states_per_eV_per_atom_in_ranges_from_the_fermi_level": {"−1.5 to 0 eV": 0.3, "−0.3 to 0 eV": 0.35, "0 to 0.3 eV": 0.44, "0 to 1.5 eV": 0.48}, "shares_at_the_fermi_level_percent": {"Bi 6p": 15, "Bi 6s": 3, "the rest": 82}, "states_at_the_fermi_level_per_eV_per_atom_of_its_element": {"Bi 6s": 0.039, "Bi 6p": 0.23}}, "structure": {"cell": {"a": 4.578}, "sites": [["Mg", "3c", 0, 0.5, 0.5], ["Bi", "1a", 0, 0, 0]], "relaxed_in": "r²SCAN", "starting_structure": "a calculated one from the Materials Project"}, "ground_state": {"method": "r²SCAN", "program": "our DFT code", "energy_above_hull_meV_per_atom": 94, "magnetic_order": "none"}, "notes_on_the_results": {"notes": ["Within 1.5 eV of the Fermi level the density of states, per eV and atom and averaged over about 0.1 eV, is highest (0.59) at +1.25 eV. Within 1.5 eV of the Fermi level it is lowest (0.20) at −0.50 eV.", "The rest of the states lies in shells that aren't named, such as most elements' outer s, or in no orbital, as between the atoms. At the Fermi level it is so large that the named shells are a poor description. Most metals' empty p shells aren't projected on, so their neighbours' counts and shares take in part of that weight.", "The remaining notes are on the crystal's structure and ground state.", "Learned potentials relaxed some other structures of this formula and put them higher, and DFT didn't calculate them, so one may still be lower."]}, "run_times": {"this_property": ["Our DFT code, r²SCAN single point with density of states (4 atoms, 8×8×8 k-mesh, 14×14×14 k-mesh for the density of states): 8 s on 4 vCPUs (AMD EPYC)."]}}